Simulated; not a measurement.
{"formula": "Ba2ZnGeO", "space_group": "P2_1/m", "property": "band gap", "method": {"name": "HSE06, without phonons or spin–orbit coupling, but for the values that name the coupling", "program": "dft", "known_error": "In our tests on 27 semiconductors to which it gave under 1 eV, HSE06 missed the measured gap by 0.2 eV on average."}, "notes": ["HSE06's band edges were sought on its k-mesh, at points where the ground state's bands lie at or near their edges, and where its own levels pointed to a narrower gap. So a place that symmetry doesn't fix is usually taken from those bands, and is only rough.", "Coordinates of k are in the reciprocal axes of the conventional cell."], "values": {"band_gap_eV": 0.61, "gap_type": "indirect", "valence_top_at": "Γ", "conduction_bottom_at": "near k = (0.5, 0.46, −0.5)", "least_direct_gap_eV": 0.67, "least_direct_gap_at": "near k = (0.07, 0, 0)", "band_gap_with_spin_orbit_eV": 0.61}, "structure": {"cell": {"a": 7.112, "b": 4.268, "c": 8.942, "beta": 108.22}, "sites": [["Ba", "2e", 0.1951, 0.25, 0.3864], ["Ba", "2e", 0.2118, 0.25, 0.9636], ["Zn", "2e", 0.5296, 0.25, 0.7511], ["Ge", "2e", 0.653, 0.25, 0.2947], ["O", "2e", 0.8272, 0.25, 0.8352]], "relaxed_in": "r²SCAN+rVV10", "starting_structure": "a calculated one from the Alexandria database"}, "ground_state": {"method": "r²SCAN+rVV10", "program": "dft", "energy_above_hull_meV_per_atom": 92, "band_gap_eV": 0.33, "magnetic_order": "none"}, "notes_on_the_results": {"notes": ["Spin–orbit coupling doesn't change the gap in r²SCAN on this structure, and so is taken not to change HSE06's."]}, "run_times": {"this_property": ["HSE06 single point with band energies (10 atoms, 70 k-points, bands at 9 k-points): 26 s on 16 vCPUs (AMD EPYC).", "r²SCAN single point, 2 runs (10 atoms): 7 s (36 k-points) and 14 s (144 k-points) on 4 vCPUs (AMD EPYC).", "r²SCAN single point with band energies (10 atoms, 96 k-points, bands at 160 k-points): 11 s on 16 vCPUs (AMD EPYC).", "r²SCAN single point with band energies, 2 runs (10 atoms, 96 k-points): 13 s (bands at 8 k-points) and 14 s (bands at 19 k-points) on 4 vCPUs (AMD EPYC).", "r²SCAN+SOC single point with band energies (10 atoms, 60 k-points, with a search for the band edges over many further k-points): 14 s on 16 vCPUs (AMD EPYC).", "Together these used 17 vCPU-minutes.", "Of these, the runs added for a study of the band edges with spin–orbit coupling (methods run: r²SCAN, r²SCAN+SOC) used 9.9 vCPU-minutes.", "A calculation may also rest on runs that weren't added for it."]}}